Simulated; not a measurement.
{"formula": "Li2B6O9F2", "space_group": "Cc", "property": "point defect", "of": {"defect": "B vacancy", "site": ["B", "4a", 0.2295, 0.2573, 0.4608]}, "method": {"name": "r²SCAN supercell at one k-point, searched from several starting structures in PBEsol, corrected for its size, and set against HSE06's band edges", "program": "VASP 6.6.1, with our DFT code for the band edges and the permittivity, and pydefect 0.10.1 for the correction"}, "notes": ["Only the nearest neighbours are listed, so longer bonds may be left out.", "The remaining notes are on the crystal's structure and ground state.", "The gap in r²SCAN is typically 20 to 30% too narrow, by our tests."], "caution": "Some of these results are doubtful; see the notes after them.", "structure": {"cell": {"a": 4.817, "b": 16.19, "c": 10.027, "beta": 91.91}, "sites": [["Li", "4a", 0, 0.036, 0], ["Li", "4a", 0.0807, 0.2545, 0.17], ["B", "4a", -0.007, 0.0951, 0.707], ["B", "4a", 0.039, 0.3683, 0.6027], ["B", "4a", 0.2295, 0.2573, 0.4608], ["B", "4a", 0.245, 0.4663, 0.765], ["B", "4a", 0.3429, 0.1634, 0.8754], ["B", "4a", 0.4835, 0.148, 0.3419], ["O", "4a", 0.0235, 0.269, 0.3651], ["O", "4a", 0.1549, 0.4178, 0.868], ["O", "4a", 0.1813, 0.153, 0.7664], ["O", "4a", 0.192, 0.4442, 0.6355], ["O", "4a", 0.2514, 0.3057, 0.5701], ["O", "4a", 0.342, 0.1174, 0.9892], ["O", "4a", 0.3822, 0.1636, 0.2157], ["O", "4a", 0.3951, 0.4656, 0.3027], ["O", "4a", 0.4248, 0.1974, 0.4483], ["F", "4a", 0.1241, 0.054, 0.6004], ["F", "4a", 0.2654, 0.3597, 0.1516]], "relaxed_in": "r²SCAN", "starting_structure": "a calculated one from the Materials Project"}, "values": {"stable_charges": null, "transition_levels": null, "formation_energy_with_fermi_level_at_valence_band_top_eV": null, "formation_energy_with_fermi_level_in_mid_gap_eV": null}, "ground_state": {"method": "r²SCAN", "program": "our DFT code", "energy_above_hull_meV_per_atom": 0, "magnetic_order": "none"}, "notes_on_the_results": {"notes": ["Charges from +3 to −3 were calculated, in a supercell of 114 atoms whose images lie 10.9 Å apart. There, at one mean-value k-point, away from Γ, VASP relaxed 48 defect structures with PBEsol, and then, with r²SCAN, the best at each charge that the defect held. A relaxation stops, often at its first step in the second functional, once it is predicted to gain under 4 meV more in the first or 8 meV in the second, and that gain is counted. One that runs out of steps may have up to 50 meV left. The size correction (after Kumagai and Oba) uses a static permittivity of 4.5 to 4.9 by axis. Of three sites it is on the one that is lowest at a charge of −3, by 0.32 and 0.40 eV in PBEsol. Its other charges were started only there, and on another site its levels may differ. Of the six sites that B has, only three were calculated.", "The band edges are HSE06's, by our DFT code, 8.1 eV apart. Aligned by the mean electrostatic potential, HSE06's valence-band top lies 0.85 eV below r²SCAN's, and its conduction-band bottom 0.34 eV above r²SCAN's, whose gap is 6.93 eV with the supercell's settings. Unless it is said below, a deep level stays put while those edges move, so its depth changes by that edge's shift.", "The defect's levels aren't settled, since at a charge of 0 a run didn't finish or didn't settle.", "The study goes on without counting those runs of the defect, so none of the numbers below is settled. That leaves no calculated state at a charge of 0, though one there may be stable. It may lie far lower, so any formation energy below may be far too high, and any charge beyond those that were calculated is a guess. As the Fermi level rises through the gap, the defect's charge goes from +2 to +1, then −1, then −3. (+2/+1) lies 0.12 eV above the valence-band top and 7.99 eV below the conduction-band bottom. (+1/−1) isn't settled: at a charge of 0, a state that holds its hole may be missing. Whatever that state's energy, the charges +1 and −1 cross 2.49 eV above the valence-band top and 5.63 eV below the conduction-band bottom, so the acceptor level is at least that deep. The charge of +1 may not be stable at all, since the state at a charge of 0 may lie lower. (−1/−3) lies 4.80 eV above the valence-band top and 3.31 eV below the conduction-band bottom. It takes more than one electron at once, but there the charge −2 lies 0.00 eV higher, so near that a negative U isn't shown.", "At a charge of −3, one O atom nearby moves 1.1 Å, and then has 2 B at 1.35 to 1.52 Å and 1 Li at 2.06 Å, while 3 other O atoms move 0.6 to 1.0 Å. At a charge of −1, one O atom nearby moves 1.1 Å, and then has 2 B at 1.35 to 1.53 Å and 1 Li at 2.01 Å, while one other O atom moves 0.6 Å, and two O have formed a bond of 1.47 Å. At a charge of +1, one O atom nearby moves 1.5 Å, into the empty site, and then has 2 O at 1.43 to 1.46 Å. At a charge of +2, with one unpaired electron and 66% of the atoms' spin on three O, one O atom nearby moves 1.4 Å, into the empty site, and then has 2 O at 1.37 to 1.40 Å.", "Formation energy, not settled: 2.96 eV with the Fermi level in mid-gap (1.92 eV at the valence-band top and −7.72 eV at the conduction-band bottom), under the conditions of growth that favour the defect most, with a chemical potential, counted from the element at 0 K, of −4.73 eV for B, in equilibrium with O₂ gas at 1000 K and 1 bar and solid LiF from the Materials Project. Under the conditions that favour it least, it costs 4.54 eV more. Where the energy is below zero, the defect would form until it had moved the Fermi level.", "At a charge of −3 the defect can capture a hole from the valence-band top, which frees 4.80 eV. Its luminescence isn't settled, since its levels aren't, so these numbers are only for information. The atoms then move, by 8.4 amu^½ Å in mass-weighted distance, and give 1.49 eV to phonons, so the emission peaks at 3.31 eV. Of that relaxation, 0.31 eV is the correction for the cell's size, mostly for the ions' polarisation beyond it. The motion and its forces are only those within the cell. By the forces that set off that motion, the phonons' mean energy is 76 meV, and so the Huang–Rhys factor is 20. That makes the band 0.79 eV wide at half its height in the cold, and 0.84 eV at 300 K. The two states' parabolas cross 1.8 eV up, which is the classical barrier to capture without light. Any error in HSE06's gap passes into these energies. This capture is at the level (−2/−3), 4.80 eV above the valence-band top and 3.31 eV below the conduction-band bottom. That isn't among the levels above, since the state at a charge of −2 misses being stable by 0.00 eV where it comes nearest. In that state, with one unpaired electron and 90% of the atoms' spin on two O, one O atom nearby moves 1.2 Å, and then has 2 B at 1.35 to 1.52 Å and 1 Li at 2.02 Å.", "At a charge of −1 or above, the vacancy's holes can bond the anions around it in many ways. So further starting structures brought those anions together, or moved one towards the empty site. The most promising new structures, if any, were also relaxed in r²SCAN, and count where it finds them clearly lower. A still lower one isn't ruled out. That near the valence-band top, and at so high a charge, (+2/+1) may not lie in the gap at all, given the error of the correction for the cell's size.", "These further numbers aren't settled. With a calculated band mass of 5.5 free-electron masses, a hydrogen-like model would bind the hole at a charge of 0 by roughly 3.4 eV, though it doesn't hold for so tight an orbit."], "on_the_method": {"known_error": "This sort of defect wasn't checked systematically, but donors' levels deeper than 0.1 eV were 0.4 eV from measured ones on average, and anion vacancies' 0.6 eV; formation energies were 0.5 eV off for Schottky and Frenkel pairs, nearly all in halides, and a like calculation of neutral oxygen vacancies was 0.8 eV off."}}, "run_times": {"this_property": ["Our DFT code, r²SCAN single point (38 atoms, 30 k-points): 26 s on 4 vCPUs (Intel Xeon).", "Our DFT code, HSE06 single point with band energies (38 atoms, 20 k-points, bands at 1 k-point): 94 s on 16 vCPUs (AMD EPYC).", "Our DFT code, r²SCAN single point with band energies (38 atoms, 48 k-points, bands at 4 k-points): 9 s on 16 vCPUs (AMD EPYC).", "Our DFT code, r²SCAN DFPT Γ-point phonons, permittivity and Born charges with their ground state (38 atoms, 30 k-points, further k-points of its own for the field's response): 99 s on 16 vCPUs (AMD EPYC).", "pydefect, finite-size charge corrections, 51 runs: 2 to 4 s each on 4 vCPUs, summing to 2.1 min.", "Its runs, timed or not, include those on the perfect crystal, and any on an element, but not those behind its hull of competing phases."]}}